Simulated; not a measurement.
{"formula": "C7H7IN2O3", "space_group": "P-1", "property": "effective masses", "method": {"name": "r²SCAN+rVV10 without spin–orbit coupling or phonons, as the bare bands' conductivity masses, averaged over each edge's carriers at 300 K", "program": "The DFT code and BoltzTraP2 26.3.1"}, "notes": ["A carrier's mass is the harmonic mean over directions.", "The distance to the next band is the least at one k-point, among the states within 0.1 eV of the edge.", "Coordinates of k are in the reciprocal axes of the conventional cell."], "caution": "The crystal's structure or ground state is in some doubt; see the notes after the results.", "structure": {"cell": {"a": 8.061, "b": 7.979, "c": 8.198, "alpha": 111.59, "beta": 114.09, "gamma": 94.13}, "sites": [["C", "2i", 0.0151, 0.4958, 0.2709], ["C", "2i", 0.0446, 0.3413, 0.7029], ["C", "2i", 0.0757, 0.6657, 0.9104], ["C", "2i", 0.1965, 0.3388, 0.8601], ["C", "2i", 0.225, 0.6602, 0.0668], ["C", "2i", 0.2768, 0.9761, 0.2845], ["C", "2i", 0.2914, 0.4957, 0.0466], ["H", "2i", 0.0285, 0.7797, 0.4392], ["H", "2i", 0.024, 0.7887, 0.9242], ["H", "2i", 0.131, 0.9642, 0.2573], ["H", "2i", 0.3009, 0.0304, 0.1893], ["H", "2i", 0.3711, 0.0686, 0.4395], ["H", "2i", 0.4958, 0.3912, 0.201], ["H", "2i", 0.5036, 0.6169, 0.3323], ["O", "2i", 0.2225, 0.347, 0.411], ["O", "2i", 0.2652, 0.643, 0.5857], ["O", "2i", 0.3208, 0.8004, 0.2521], ["N", "2i", 0.1757, 0.4952, 0.431], ["N", "2i", 0.4361, 0.4988, 0.2046], ["I", "2i", 0.2837, 0.0917, 0.8221]], "relaxed_in": "r²SCAN+rVV10", "starting_structure": "a measured one from the Crystallography Open Database"}, "values": {"electron_mass_mₑ": 3.5, "electron_masses_by_direction_mₑ": {"at 2° from [101]": 1.3, "at 8° from [10−1]": 11, "at 8° from the normal to the ac plane": 46}, "electron_density_of_states_mass_mₑ": 6.1, "effective_density_of_conduction_states_at_300_K_per_cm3": 3.7e+20, "conduction_bottom_at": "Γ", "distance_to_the_next_conduction_band_eV": 0.11, "hole_mass_mₑ": 3.7, "hole_masses_by_direction_mₑ": {"at 4° from [101]": 1.5, "at 23° from the normal to the ac plane": 11, "at 12° from [1−1−1]": 18}, "hole_density_of_states_mass_mₑ": 5.6, "effective_density_of_valence_states_at_300_K_per_cm3": 3.3e+20, "valence_top_at": "zone-boundary point k = (0, 0.5, 0)", "distance_to_the_next_valence_band_eV": 0.14}, "ground_state": {"method": "r²SCAN+rVV10", "program": "dft", "energy_above_hull_meV_per_atom": 412, "magnetic_order": "none"}, "notes_on_the_results": {"notes": ["The remaining notes are on the crystal's structure and ground state.", "In our tests on crystals of molecules, so narrow a gap in r²SCAN+rVV10 was typically 25 to 40% narrower than HSE06's, which may itself be too narrow."], "on_the_method": {"known_error": "We have no test on crystals of molecules or on bands as narrow as its electrons' and holes', whose masses depend strongly on the functional, and whose real carriers often hop as small polarons."}}, "run_times": {"this_property": ["r²SCAN+rVV10 single point with band energies, 4 runs (40 atoms, 3×3×3 k-mesh): from 10 s (bands at 76 k-points) to 49 s (bands at 320 k-points) on 16 vCPUs, summing to 1.9 min.", "BoltzTraP2, band interpolation and Boltzmann transport (40 atoms, 4 bands, 341 irreducible k-points): 3 s on 4 vCPUs (AMD EPYC).", "Together these used 31 vCPU-minutes."]}}